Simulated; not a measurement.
{"formula": "K3InNp2S6", "space_group": "C2/m", "property": "refractive index and optical absorption", "method": {"name": "r²SCAN+rVV10 by independent particles, moved to HSE06's gap, without excitons, local fields, phonons or spin–orbit coupling", "program": "dft", "known_error": "In our test on PbTe, whose gap spin–orbit coupling nearly closes, this method falsely made it a solar cell of 28% efficiency."}, "notes": ["Spin–orbit coupling, which is left out, splits a partly filled f shell, and may change the gap and this spectrum markedly.", "The onsets share the error of HSE06's gap. We have no test on such magnets, and in our tests on four magnetic dioxides of actinides HSE06 missed the measured gap by 0.3 eV on average.", "Coordinates of k are in the reciprocal axes of the conventional cell.", "The remaining notes are on the crystal's structure and ground state.", "A partly filled 5f shell has several states in r²SCAN, and a calculation can end in one that is up to 0.1 eV per atom above the lowest, with another gap and another ranking of the magnetic orders.", "The ground state's moments on neptunium are the spins alone, without the orbital moments that spin–orbit coupling brings. The real moments on neptunium, and their order, may be quite different, or they may vanish.", "r²SCAN puts the filled 5f levels of neptunium too high and the empty ones too low, so the real gap may be much wider than r²SCAN's.", "With spin–orbit coupling a gap in r²SCAN+rVV10 is usually too narrow, so it needn't be nearer the real one than the gap without.", "r²SCAN+rVV10 can choose the wrong magnetic order, or give one to a crystal that really has none."], "caution": "Some of these results are doubtful; see the notes after them.", "values": {"refractive_index_at_long_wavelengths": 2.61, "electronic_permittivity": 6.95, "refractive_index_at_589_nm": 1.44, "refractive_index_at_589_nm_by_polarisation": {"along b": 1.04, "along a": 1.05, "perpendicular to the ab plane": 2.24}, "birefringence_at_long_wavelengths": 0.713, "birefringence_at_589_nm": 1.207, "abbe_number": null, "onset_of_direct_absorption_at_1_per_μm_eV": 1.29, "onset_above_band_gap_eV": 0.22, "onset_of_direct_absorption_at_10_per_μm_eV": 1.33, "direct_absorption_at_589_nm_per_μm": 4.7, "efficiency_of_an_ideal_solar_cell_0.5_μm_thick_by_direct_absorption_percent": 24.9}, "structure": {"cell": {"a": 7.071, "b": 12.25, "c": 7.617, "beta": 108.06}, "sites": [["K", "2a", 0, 0, 0], ["K", "4g", 0, 0.3325, 0], ["In", "2d", 0, 0.5, 0.5], ["Np", "4h", 0, 0.1665, 0.5], ["S", "4i", 0.2481, 0, 0.7039], ["S", "8j", 0.2719, 0.1601, 0.2961]], "relaxed_in": "r²SCAN+rVV10", "starting_structure": "a calculated one from the Alexandria database"}, "ground_state": {"method": "r²SCAN+rVV10", "program": "dft", "energy_above_hull_meV_per_atom": 37, "magnetic_order": "ferromagnetic", "kind_of_order_is_decided_in_this_method": false}, "notes_on_the_results": {"notes": ["Spin–orbit coupling takes much of r²SCAN+rVV10's gap, so this spectrum, which lacks it, may be far from the real one.", "Every transition is moved up by 0.86 eV, which makes the least direct gap 1.29 eV, as in HSE06. The band gap in HSE06 is 1.07 eV, and without phonons nothing is absorbed between the two.", "The transition across r²SCAN+rVV10's least direct gap, at a point near k = (0.33, 1, −0.37), is allowed: its Kane energy 2|p|²/m is 1.10 eV, as a mean over polarisations. That is summed over the 2 transitions within about 0.03 eV of the lowest.", "Some polarisation reaches 1 per μm at 1.29 eV, and at 2.48 eV all of them do, a spread of 1.20 eV. The first polarisation lies along b and the last perpendicular to the ab plane, 90° apart. In between, the strongest absorption falls back to 0.81 per μm, at 2.28 eV.", "Up to 8 eV, the mean ε₂, smoothed by 0.1 eV, has peaks of 7.5 at 1.5 eV, 1.5 at 3.0 eV, 2.7 at 4.1 eV and 6.2 at 5.5 eV.", "Light of 589 nm lies above the direct gap, so the index there is the real part of a complex one, which we haven't tested and which can change fast with the wavelength. The mean index rises by 0.0525 from 656 to 486 nm, for an Abbe number of 8.9, which doesn't count, since the crystal absorbs at or near those wavelengths.", "The mean indices, the absorption, its onsets and the efficiency are from n and k averaged over the three principal polarisations, whose permittivities are the eigenvalues of the complex tensor. The electronic permittivity is the mean of those eigenvalues in the static limit, and so needn't be the mean index squared. At 589 nm the three polarisations have indices of 1.04, 1.05 and 2.24, and coefficients 4πk/λ of 6.8, 6.8 and 0.37 per μm. The onsets that are given for single polarisations are for linear ones, which needn't be these. Where the polarisations differ much, a real film or powder can be far from their mean, depending on its grains' size and orientation.", "Sunlight (AM1.5G) offers 45.0 mA/cm² above the band gap of 1.07 eV, of which a film 500 nm thick on a mirror, with no reflection at its front, absorbs 35.2 by direct transitions. With only the radiative loss of a perfect absorber with that gap, a film's efficiency would be 24.9%. That is as uncertain as the absorption near the edge.", "The shift exceeds the gap that it corrects, so the strength of the absorption near the edge is uncertain. Where that absorption is strong, the index is uncertain too, even at long wavelengths. In a magnet one shift for all transitions is crude, and those within an ion's own shell, which colour many such crystals, are missing. With Np, spin–orbit coupling could lower the edge by anything from almost nothing to about 1.2 eV, and no value from this spectrum is corrected for that. If p, d or f levels of Np form a band edge, spin–orbit coupling mixes them, which can shrink the spread between polarisations. r²SCAN+rVV10 misplaces the f levels of Np, so the transitions from or to them are unreliable.", "The remaining notes are on the crystal's structure and ground state.", "The magnetic order is undecided, since the lowest states are too close to rank with confidence.", "A run with spin–orbit coupling can settle in several states, so it was started both afresh and from the saved density of a run without the coupling. The start from the density gives the values with the coupling, since it ended 144 meV per Np atom below the fresh start, which had no gap, or one under 0.05 eV. These starts can't rule out a still lower state. Each run that read the density was on the DFT code, and its time includes a repeat of the run that saved it."]}, "run_times": {"this_property": ["HSE06 single point with band energies, 2 runs (12 atoms, 3×3×3 k-mesh, bands at 7 k-points, spin-polarised): 2.8 to 4.7 min each on 16 vCPUs (AMD EPYC).", "PBEsol+U single point, 2 runs (12 atoms, 8 k-points, spin-polarised): 10 to 97 s each on 4 vCPUs (Intel Xeon).", "PBEsol+U search for the lowest filling of the orbitals (12 atoms, 8 k-points, spin-polarised, light settings): 3.1 min on 4 vCPUs (Intel Xeon).", "r²SCAN+rVV10 single point with independent-particle optics, 2 runs (12 atoms, 192 k-points, spin-polarised): 85 s (1 k-point for the optics, 40 empty bands) and 11 min (81 empty bands, k·p interpolation between the k-points) on 16 vCPUs (Intel Xeon).", "Together these used 5.7 vCPU-hours."]}}